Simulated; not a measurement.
{"formula": "BaSrCaMgSi2O8", "space_group": "P3m1", "property": "band gap", "method": {"name": "HSE06, without phonons or spin–orbit coupling, but for the values that name the coupling", "program": "dft"}, "structure": {"cell": {"a": 5.463, "c": 6.908}, "sites": [["Ba", "1a", 0, 0, 0], ["Sr", "1b", "1/3", "2/3", 0.3441], ["Ca", "1c", "2/3", "1/3", 0.6645], ["Mg", "1a", 0, 0, 0.5009], ["Si", "1b", "1/3", "2/3", 0.7739], ["Si", "1c", "2/3", "1/3", 0.2262], ["O", "1b", "1/3", "2/3", 0.0046], ["O", "1c", "2/3", "1/3", 0.9923], ["O", "3d", 0.1747, 0.8253, 0.6783], ["O", "3d", 0.8247, 0.1753, 0.3231]], "relaxed_in": "r²SCAN", "starting_structure": "a calculated one from the Materials Project"}, "values": {"band_gap_eV": 6.64, "gap_type": "indirect", "valence_top_at": "K", "conduction_bottom_at": "Γ", "least_direct_gap_eV": 6.68, "least_direct_gap_at": "Γ", "band_gap_with_spin_orbit_eV": 6.63}, "ground_state": {"method": "r²SCAN", "program": "dft", "energy_above_hull_meV_per_atom": 14, "band_gap_eV": 5.74, "magnetic_order": "none"}, "notes_on_the_results": {"notes": ["The gap with spin–orbit coupling is HSE06's, less the 0.01 eV that the coupling takes from the gap in r²SCAN on this structure."], "on_the_method": {"known_error": "In our tests on 19 crystals other than halides to which it gave over 6 eV, HSE06 missed the measured gap, mostly an edge of absorption, by 0.65 eV on average, and was usually too narrow."}}, "run_times": {"this_property": ["HSE06 single point with band energies (14 atoms, 36 k-points, bands at 3 k-points): 23 s on 16 vCPUs (AMD EPYC).", "r²SCAN+SOC single point with band energies (14 atoms, 72 k-points, with a search for the band edges over many further k-points): 27 s on 16 vCPUs (AMD EPYC).", "Together these used 13 vCPU-minutes.", "Of these, the runs added for a study of the band edges with spin–orbit coupling (methods run: r²SCAN+SOC) used 7.2 vCPU-minutes.", "A calculation may also rest on runs that weren't added for it."]}}